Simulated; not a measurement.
{"formula": "Lu2Si2O7", "space_group": "C2/m", "property": "elastic stiffness", "method": {"name": "r²SCAN, from the stresses under strains of about 1% with the atoms relaxed, at 0 K", "program": "dft", "known_error": "In our tests of r²SCAN on semiconductors and insulators without moments, the bulk modulus was typically 6% from the measured one (167 crystals), and the shear modulus 4%, mostly too high (57)."}, "notes": ["The constants are the independent ones, in Voigt's notation, with x along a and y in the plane of a and b.", "The first three moduli are a polycrystal's, as Hill's means of Reuss's and Voigt's bounds, and they give the sound speeds and the Debye temperature. The hydrostatic bulk modulus is a single crystal's, in the limit of zero pressure. The minimum conductivity is Cahill's estimate of what vibrations alone would carry in the same solid fully disordered, at high temperature, and isn't the crystal's.", "An elastically stable crystal can still have unstable vibrations.", "The remaining notes are on the crystal's structure and ground state.", "The gap in r²SCAN is typically 20 to 30% too narrow, by our tests."], "structure": {"cell": {"a": 6.758, "b": 8.83, "c": 4.727, "beta": 102.08}, "sites": [["Lu", "4g", 0, 0.3075, 0], ["Si", "4i", 0.22, 0, 0.4114], ["O", "2c", 0, 0, 0.5], ["O", "4i", 0.3846, 0, 0.7154], ["O", "8j", 0.2362, 0.1516, 0.2197]], "relaxed_in": "r²SCAN", "starting_structure": "a measured one from the Crystallography Open Database"}, "values": {"bulk_modulus_GPa": 160, "shear_modulus_GPa": 70.5, "young_modulus_GPa": 184, "poisson_ratio": 0.31, "elastically_stable": true, "elastic_constants_GPa": {"C11": 324, "C12": 96.0, "C13": 119, "C22": 219, "C23": 132, "C33": 229, "C44": 90.7, "C55": 93.0, "C66": 60.3, "C15": -21.3, "C25": 40.5, "C35": 14.9, "C46": 25.6}, "density_g_per_cm3": 6.24, "hydrostatic_bulk_modulus_GPa": 157, "bulk_modulus_bounds_GPa": [157, 163], "shear_modulus_bounds_GPa": [63.8, 77.1], "universal_anisotropy_index": 1.1, "bulk_over_shear_modulus": 2.27, "young_moduli_along_x_y_z_GPa": [242, 126, 136], "linear_compressibilities_along_x_y_z_per_TPa": [1.37, 2.99, 2.02], "longitudinal_sound_speed_km_per_s": 6.38, "transverse_sound_speed_km_per_s": 3.36, "mean_sound_speed_km_per_s": 3.76, "debye_temperature_K": 482, "minimum_lattice_thermal_conductivity_W_per_m_K": 1.4}, "measured": ["Measured: Young's modulus 198 GPa (beta (type C), ceramic, 300 K, nanoindentation).", "Measured: density 6.23 g/cm³ (thortveitite type, monoclinic).", "Measured: density 6.1 g/cm³ (type C (monoclinic), powder, X-ray density)."], "ground_state": {"method": "r²SCAN", "program": "dft", "energy_above_hull_meV_per_atom": 0, "magnetic_order": "none"}, "run_times": {"this_property": ["r²SCAN relaxation in a fixed cell for the elastic constants, 9 runs (11 atoms, 144 k-points): from 11 s (3 steps) to 55 s (6 steps) on 16 vCPUs (AMD EPYC), summing to 3.7 min."]}}